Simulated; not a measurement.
{"formula": "HfMnIr2", "space_group": "P4/mmm", "property": "magnetic moments under pressure", "method": {"name": "r²SCAN, from cells of slightly less and more volume with the shape and atoms relaxed, at 0 K", "program": "dft", "known_error": "In our tests of r²SCAN on three strongly magnetic metals, the net moment's fall with pressure was within 12% of the measured one in two of them, but three times too small in YFe₂, and in 29 crystals whose d ln m/d ln V was 1 or more, another meta-GGA found no magnetic order in half, and typically differed by a factor of two in the rest."}, "notes": ["The values leave out spin–orbit coupling.", "The remaining notes are on the crystal's structure and ground state.", "r²SCAN can give a metal moments that are too large, or that the real one lacks, and can choose the wrong order."], "structure": {"cell": {"a": 4.178, "c": 3.57}, "sites": [["Hf", "1a", 0, 0, 0], ["Mn", "1c", 0.5, 0.5, 0], ["Ir", "2e", 0, 0.5, 0.5]], "relaxed_in": "r²SCAN", "starting_structure": "a calculated one from the Open Quantum Materials Database"}, "values": {"log_moment_slope_with_log_volume": 0.52, "hydrostatic_bulk_modulus_GPa": 220}, "ground_state": {"method": "r²SCAN", "program": "dft", "energy_above_hull_meV_per_atom": 0, "magnetic_order": "antiferromagnetic"}, "notes_on_the_results": {"notes": ["With 2% less and more volume (steps of 0.02 in ln V), and the shape and atoms relaxed, in the same magnetic order, the pressure changes by +4.60 and −4.19 GPa, which is a bulk modulus of 220 GPa. Each 1% of volume changes a by 0.40% and c by 0.20%.", "The integral of the spin density's size, which is 1.13 μB per atom, changes by −1.05% when squeezed and by +1.03% when stretched, so d ln m/d ln V is 0.52."]}, "run_times": {"this_property": ["r²SCAN relaxation in a fixed cell, 6 runs (8 atoms, 700 k-points, spin-polarised, 1 step): 15 to 23 s each on 16 vCPUs (AMD EPYC), summing to 1.9 min."]}}